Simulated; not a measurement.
{"formula": "BaPdIrO6", "space_group": "P312", "property": "altermagnetism and spin splitting", "method": {"name": "r²SCAN", "program": "dft", "known_error": "Its classing of a given order agreed with a second analysis for all 137 antiferromagnets in our tests, so it is as sure as the calculated order and structure."}, "notes": ["The values leave out spin–orbit coupling.", "The remaining notes are on the crystal's structure and ground state.", "The magnetic orders were compared without spin–orbit coupling, which is strong on Ir, and can change which is lowest.", "r²SCAN can choose the wrong magnetic order, or give one to a crystal that really has none."], "caution": "The crystal's structure or ground state is in some doubt; see the notes after the results.", "structure": {"cell": {"a": 5.228, "c": 5.766}, "sites": [["Ba", "1a", 0, 0, 0], ["Pd", "1d", "1/3", "2/3", 0.5], ["Ir", "1f", "2/3", "1/3", 0.5], ["O", "6l", 0.3784, 0.0094, 0.6859]], "relaxed_in": "r²SCAN", "starting_structure": "a calculated one from the Alexandria database"}, "values": {"is_altermagnet": false, "largest_spin_moment_within_a_sphere_μB": 1.05}, "ground_state": {"method": "r²SCAN", "program": "dft", "energy_above_hull_meV_per_atom": 11, "magnetic_order": "antiferromagnetic"}, "notes_on_the_results": {"notes": ["In the calculated order, spins are parallel out to 5.23 Å, and opposed in all of the Ir–Ir pairs at 5.77 Å and in all at 7.78 Å. The real crystal's pattern can be another.", "It isn't an altermagnet, since a translation takes one spin's atoms to the other's, which makes the two spins' bands the same at every k-point. None of the orders that were searched is one.", "The remaining notes are on the crystal's structure and ground state.", "Without a U, the gap in r²SCAN of a compound with moments on an open d shell can be several times too narrow."]}}